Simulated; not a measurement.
{"material": "amorphous SiO₂/largely crystalline HfO₂ with an oxide layer of Ba, at 3.6×10¹⁴ cations/cm²", "family": "thinner and thicker dipole layers between amorphous silica and largely crystalline hafnia", "design": {"dopant": "Ba", "codopant": null, "share": 50, "cations": 4}, "added_cations_1e14_per_cm2": {"Ba": 3.63}, "method": "Learned potentials made this structure. NEP89 quenched the two films, and PET-MAD relaxed them, and then, with every mass set to 25 u, melted the middle of the stack at 5000 K, held it at 3200 K for 4.5 ps, cooled it to 1400 K in 9 ps and then to 100 K, and relaxed it. r²SCAN at 500 eV (PAW, Γ point, dipole correction) then relaxed it for up to 12 steps, towards 0.12 eV/Å. Atoms tagged 0 stayed where the potentials put them, and those tagged 2 moved as one body. The undoped stacks' and crystalline oxides' values were calculated beforehand in the DFT code, with the same PAW files. A threshold shift is the vacuum step of a blank, which is the same stack with a layer of HfO₂, less this stack's. The blank's layer has as many cations as this one. What HSE06 adds to the blank is taken from a blank with eight. No cell was tested for whether bonds still join the silica to the hafnia.", "check_against_measurements": "At this dose the method failed its check. With La, Al and Y, mean shifts from the blank were 0.165 V off, where predicting no shift gives 0.166, though the three came out in the measured order. From the stack with no layer, which wasn't the check's zero, they were 0.05 V off. The measured values were interpolated or scaled from other doses, and the other elements and quantities are unchecked at this one. No measured shift was compared for Ba.", "limits": "There is no silicon channel, gate metal or fixed charge, and the layer was put at the interface by hand. The potentials have no explicit long-range electrostatics. PET-MAD's energies favour large dipoles more than r²SCAN's do, so it probably exaggerates differences between layers. The slab's free faces can set its gap. The melt's height is fixed by an assumed volume for each oxide, which the added thickness mostly repeats.", "note": "This is one small glass. Its step scatters from glass to glass by 0.6 to 1.2 V, depending on the layer, so only the mean of many is a prediction. A state's shares are as the DFT code divides it among the atoms, and another division would give other shares.", "zero_of_the_shifts": "The blank only adds HfO₂ to HfO₂, which should shift nothing, yet its vacuum step lies 0.21 ± 0.05 V from that of the stack with no layer, for an unknown cause. So the zero of these shifts is unsure by about that much, and those from the blank were mostly more negative than the measured ones.", "threshold_shift_of_all_cells_V": {"mean": -0.871, "standard_error": 0.087, "cells": 127, "mean_from_the_stack_with_no_layer": -0.658}, "r2SCAN": {"vacuum_step_hafnia_less_silica_eV": -1.113, "slab_gap_eV": 3.847, "highest_filled_state_shares": {"Si": 0.0, "O": 0.95, "Hf": 0.04, "Ba": 0.01}, "lowest_empty_state_shares": {"Si": 0.0, "O": 0.4, "Hf": 0.6, "Ba": 0.0}, "threshold_shift_V": 0.102, "largest_force_left_eV_per_angstrom": 0.521, "dopants": {"Ba": {"effective_coordination_number": 5.52, "oxygen_bond_angstrom": 2.7, "share_of_its_oxygens_on_Si": 0.62, "share_of_its_oxygens_on_Hf": 0.48}}, "Si_O_Si_bridges": 46, "oxygens_on_one_Si": 5, "O_O_bonds": 0}, "structure_from_the_learned_potentials": {"cell_angstrom": [10.5, 10.5, 28.0], "elements": "Si O Si Si Si O O O O Si O O Si O O O O O Si O O Si O O Si Si O Si O Si O O O O Si O O Si O Si O O O Si Si O Si Si Si O Si O O O Si O O O O O O O O Si O O O O O Si O O Hf O Hf O O O O O O Hf O O O Hf Hf O Hf O O Hf Hf Hf O O Hf O Hf O O Hf Hf Hf O Hf O O O Hf O O Hf Hf Hf O O O O O O Hf O O Hf O O O O O O O O O O Hf O O Hf Hf O O O O Ba O O O Ba Ba O Ba", "tags": "00001001110001000001110011011001110110111000011011000011100110111100100022121212221221212222211121112112212222112212212112211122222111111211111111111111", "positions_angstrom": [[8.664, 9.329, 6.193], [10.185, 8.838, 6.132], [7.684, 6.596, 6.046], [7.259, 2.282, 8.472], [9.805, 6.897, 13.508], [2.057, 10.131, 6.114], [5.978, 1.662, 7.678], [2.652, 5.66, 11.304], [4.582, 7.265, 12.112], [2.731, 2.279, 9.22], [9.453, 3.037, 5.2], [3.985, 9.291, 7.59], [4.941, 5.082, 6.22], [10.246, 0.15, 9.396], [10.035, 4.465, 7.449], [1.264, 8.725, 8.178], [8.048, 9.364, 7.713], [1.68, 3.224, 8.246], [7.469, 8.053, 8.513], [3.389, 10.37, 12.672], [3.668, 7.275, 9.51], [2.685, 1.092, 13.604], [6.226, 5.941, 5.703], [8.746, 0.332, 5.583], [5.169, 4.385, 9.138], [4.039, 6.449, 10.882], [8.416, 2.32, 7.357], [9.142, 0.786, 10.407], [3.959, 3.379, 9.333], [5.539, 1.998, 6.133], [4.389, 0.881, 5.862], [0.35, 6.258, 12.374], [10.418, 8.296, 10.432], [7.796, 1.372, 9.71], [3.386, 0.126, 6.904], [1.487, 2.084, 10.289], [0.478, 5.088, 9.878], [2.026, 5.938, 6.067], [8.719, 10.083, 11.436], [3.474, 10.38, 10.99], [6.646, 3.63, 9.173], [6.88, 1.986, 5.21], [7.811, 8.13, 5.445], [4.512, 8.522, 8.891], [0.859, 4.606, 8.362], [9.672, 1.967, 11.387], [0.751, 2.326, 11.657], [1.22, 8.806, 6.556], [1.087, 5.241, 11.375], [5.177, 5.302, 10.473], [9.922, 4.499, 5.82], [8.8, 5.603, 5.424], [1.813, 5.718, 7.668], [5.887, 7.891, 8.372], [8.959, 8.488, 11.105], [0.934, 3.83, 12.158], [3.747, 1.403, 10.588], [4.932, 5.23, 7.823], [3.539, 5.602, 5.601], [2.047, 9.764, 10.491], [1.233, 1.331, 12.835], [0.9, 5.006, 5.303], [4.633, 9.531, 10.193], [0.789, 9.375, 9.575], [7.84, 8.018, 10.058], [8.892, 5.943, 14.355], [4.967, 3.49, 5.909], [1.839, 7.519, 5.814], [2.109, 0.826, 15.101], [8.409, 1.913, 5.786], [7.998, 6.759, 7.661], [3.024, 1.074, 8.147], [6.284, 5.218, 21.275], [7.396, 3.469, 20.984], [4.734, 10.36, 18.726], [10.117, 10.466, 20.787], [9.112, 5.518, 18.038], [7.727, 1.72, 22.798], [0.701, 3.48, 16.965], [4.918, 1.716, 22.75], [10.116, 3.462, 20.782], [3.62, 10.466, 22.373], [3.625, 5.646, 18.22], [2.148, 10.465, 20.981], [7.398, 10.471, 20.985], [2.202, 8.858, 17.278], [1.032, 1.716, 21.264], [6.275, 5.397, 19.207], [1.034, 8.716, 21.266], [2.476, 8.717, 22.796], [2.475, 1.718, 22.789], [8.872, 3.466, 22.371], [1.034, 5.215, 21.265], [10.035, 3.608, 18.592], [0.566, 10.267, 16.942], [6.365, 6.954, 17.086], [6.285, 8.72, 21.273], [0.856, 5.144, 19.144], [10.379, 6.957, 18.63], [8.97, 8.431, 18.2], [4.868, 10.469, 20.79], [4.932, 6.972, 18.702], [2.314, 4.952, 16.997], [8.871, 10.468, 22.373], [7.729, 5.217, 22.8], [4.68, 3.464, 15.178], [10.17, 1.717, 22.743], [4.918, 5.217, 22.749], [2.146, 6.966, 20.982], [6.282, 1.719, 21.274], [8.318, 0.381, 17.479], [3.234, 5.157, 15.321], [3.621, 6.965, 22.374], [3.618, 3.466, 22.373], [9.926, 10.298, 18.588], [10.115, 6.965, 20.783], [4.918, 8.716, 22.746], [3.616, 8.519, 18.683], [2.475, 5.216, 22.795], [3.682, 2.348, 13.659], [5.887, 1.558, 19.017], [8.874, 6.966, 22.374], [7.728, 8.722, 22.8], [0.424, 1.689, 18.879], [1.802, 1.641, 16.934], [3.216, 3.006, 16.802], [4.867, 6.966, 20.79], [10.17, 5.214, 22.74], [4.867, 3.466, 20.791], [2.147, 3.468, 20.978], [10.17, 8.711, 22.742], [1.259, 6.939, 17.156], [0.819, 8.782, 19.154], [6.13, 8.762, 19.142], [3.331, 8.56, 15.842], [7.261, 8.94, 17.131], [8.216, 3.161, 17.837], [7.396, 6.97, 20.99], [6.73, 1.811, 17.17], [7.196, 5.105, 17.561], [7.705, 8.871, 15.299], [5.906, 3.853, 16.826], [6.025, 1.9, 15.32], [5.622, 4.412, 13.789], [9.645, 10.223, 14.52], [0.193, 8.046, 14.205], [8.724, 7.716, 12.478], [5.797, 10.35, 17.052], [2.665, 7.336, 13.847], [6.506, 6.832, 13.938], [2.945, 0.378, 17.953], [5.652, 2.719, 11.988]]}, "structure_after_r2SCAN": {"cell_angstrom": [10.5, 10.5, 28.0], "elements": "Si O Si Si Si O O O O Si O O Si O O O O O Si O O Si O O Si Si O Si O Si O O O O Si O O Si O Si O O O Si Si O Si Si Si O Si O O O Si O O O O O O O O Si O O O O O Si O O Hf O Hf O O O O O O Hf O O O Hf Hf O Hf O O Hf Hf Hf O O Hf O Hf O O Hf Hf Hf O Hf O O O Hf O O Hf Hf Hf O O O O O O Hf O O Hf O O O O O O O O O O Hf O O Hf Hf O O O O Ba O O O Ba Ba O Ba", "tags": "00001001110001000001110011011001110110111000011011000011100110111100100022121212221221212222211121112112212222112212212112211122222111111211111111111111", "positions_angstrom": [[8.664, 9.329, 6.193], [10.185, 8.838, 6.132], [7.684, 6.596, 6.046], [7.259, 2.282, 8.472], [9.716, 6.823, 13.628], [2.057, 10.131, 6.114], [5.978, 1.662, 7.678], [2.519, 5.697, 11.265], [4.412, 7.259, 12.133], [2.743, 2.273, 9.211], [9.453, 3.037, 5.2], [3.985, 9.291, 7.59], [4.941, 5.082, 6.22], [10.257, 0.07, 9.428], [10.035, 4.465, 7.449], [1.264, 8.725, 8.178], [8.048, 9.364, 7.713], [1.68, 3.224, 8.246], [7.469, 8.053, 8.513], [3.692, 10.392, 12.561], [3.626, 7.31, 9.506], [3.074, 1.135, 13.463], [6.226, 5.941, 5.703], [8.746, 0.332, 5.583], [5.142, 4.4, 9.149], [3.94, 6.451, 10.87], [8.416, 2.32, 7.357], [9.167, 0.699, 10.448], [3.94, 3.395, 9.301], [5.539, 1.998, 6.133], [4.389, 0.881, 5.862], [0.157, 6.027, 12.469], [10.468, 8.252, 10.524], [7.87, 1.414, 9.734], [3.386, 0.126, 6.904], [1.461, 2.011, 10.217], [0.394, 5.054, 9.87], [2.026, 5.938, 6.067], [8.674, 9.984, 11.426], [3.556, 10.386, 10.918], [6.629, 3.626, 9.176], [6.88, 1.986, 5.21], [7.811, 8.13, 5.445], [4.512, 8.522, 8.891], [0.859, 4.606, 8.362], [9.788, 1.768, 11.512], [0.862, 2.236, 11.644], [1.22, 8.806, 6.556], [0.978, 5.187, 11.376], [5.102, 5.333, 10.466], [9.922, 4.499, 5.82], [8.8, 5.603, 5.424], [1.813, 5.718, 7.668], [5.887, 7.891, 8.372], [8.966, 8.387, 11.147], [0.993, 3.748, 12.124], [3.748, 1.423, 10.517], [4.932, 5.23, 7.823], [3.539, 5.602, 5.601], [2.112, 9.723, 10.498], [1.557, 1.336, 12.791], [0.9, 5.006, 5.303], [4.725, 9.55, 10.146], [0.826, 9.319, 9.615], [7.89, 7.941, 10.042], [8.854, 5.959, 14.682], [4.967, 3.49, 5.909], [1.839, 7.519, 5.814], [2.62, 0.788, 14.958], [8.409, 1.913, 5.786], [7.998, 6.759, 7.661], [3.024, 1.074, 8.147], [7.092, 5.088, 20.929], [8.204, 3.339, 20.638], [5.49, 10.218, 18.408], [10.925, 10.336, 20.441], [9.873, 5.396, 17.741], [8.534, 1.59, 22.452], [1.421, 3.39, 16.703], [5.726, 1.586, 22.404], [10.924, 3.332, 20.436], [4.428, 10.336, 22.027], [4.38, 5.446, 18.249], [2.956, 10.335, 20.635], [8.206, 10.341, 20.639], [2.961, 8.768, 16.904], [1.84, 1.586, 20.918], [7.25, 5.342, 18.749], [1.842, 8.586, 20.92], [3.284, 8.587, 22.45], [3.283, 1.588, 22.443], [9.68, 3.336, 22.025], [1.842, 5.085, 20.918], [10.704, 3.515, 18.264], [1.279, 10.124, 16.684], [7.0, 6.919, 16.68], [7.093, 8.59, 20.927], [1.634, 5.021, 18.794], [11.136, 6.851, 18.294], [9.726, 8.298, 17.823], [5.676, 10.339, 20.444], [5.772, 6.778, 18.38], [3.092, 4.78, 17.008], [9.679, 10.338, 22.027], [8.536, 5.087, 22.454], [5.3, 3.411, 14.994], [10.978, 1.587, 22.397], [5.726, 5.087, 22.403], [2.954, 6.836, 20.636], [7.09, 1.589, 20.928], [9.05, 0.273, 17.143], [4.015, 5.125, 15.327], [4.428, 6.835, 22.028], [4.426, 3.336, 22.027], [10.641, 10.141, 18.288], [10.923, 6.835, 20.437], [5.726, 8.586, 22.4], [4.473, 8.347, 18.141], [3.283, 5.086, 22.449], [4.075, 2.388, 13.52], [6.672, 1.434, 18.7], [9.682, 6.836, 22.028], [8.536, 8.592, 22.454], [1.15, 1.563, 18.568], [2.48, 1.541, 16.791], [3.939, 2.881, 16.713], [5.675, 6.836, 20.444], [10.978, 5.084, 22.393], [5.675, 3.336, 20.445], [2.955, 3.338, 20.632], [10.978, 8.581, 22.396], [2.044, 6.818, 16.839], [1.592, 8.648, 18.819], [6.911, 8.64, 18.817], [3.832, 8.446, 15.292], [7.966, 8.868, 16.812], [8.995, 3.071, 17.314], [8.204, 6.84, 20.644], [7.435, 1.762, 16.852], [8.037, 5.118, 16.931], [8.183, 8.905, 14.95], [6.634, 3.804, 16.542], [6.628, 1.827, 15.029], [6.109, 4.376, 13.548], [10.2, 10.298, 14.406], [0.26, 7.905, 14.192], [8.683, 7.559, 12.49], [6.499, 10.273, 16.73], [2.571, 6.81, 13.919], [6.302, 7.053, 13.961], [3.686, 0.222, 17.668], [6.012, 2.629, 11.836]]}, "run_times": ["melt and quench of 2 cells with the learned potential PET-MAD, 64 runs (152 atoms): 2,449 to 5,325 s each on 4 vCPUs (AMD EPYC, Intel Xeon).", "r²SCAN relaxation, 127 runs (152 atoms): 85 to 1,193 s each on 16 vCPUs (AMD EPYC, Intel Xeon).", "HSE06 single point, 4 runs (152 atoms): 328 to 542 s each on 16 vCPUs (AMD EPYC)."]}